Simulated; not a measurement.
{"formula": "TiS3", "space_group": "Cmcm", "property": "phonon spectrum", "method": {"name": "harmonic phonons by finite displacements in r²SCAN+rVV10", "program": "Our DFT code for the forces and phonopy 4.13 for the interpolation, with our own scripts for the force constants and sums", "known_error": "In our tests of r²SCAN, 11 of 136 crystals with a measured structure had an imaginary mode, and in 7 crystals whose lowest mode was at 20i to 73i cm⁻¹, VASP's lay within 9 cm⁻¹ of it."}, "notes": ["The force constants are from frozen waves at 13 distinct wavevectors, on a superlattice that is at least 12 Å across.", "The LO–TO splitting is from Born charges and ε∞ found by perturbation theory in our DFT code with r²SCAN.", "The zone's boundary is listed only where a wave doubles the cell.", "The dispersion's lines are in the reciprocal axes of the conventional cell, and run from Γ up to the wave that doubles the primitive cell. A point with * is interpolated, which is least sure for the lowest branches, and can make a real mode imaginary. At ζ = 0 the longitudinal modes have their shift for that direction.", "A negative frequency is an imaginary one.", "Wavevectors q are in the reciprocal axes of the conventional cell. After ≡ comes the shortest equivalent one."], "caution": "Some of these results are doubtful; see the notes after them.", "structure": {"cell": {"a": 4.993, "b": 17.749, "c": 3.404}, "sites": [["Ti", "4c", 0, 0.175, 0.25], ["S", "4c", 0, 0.7253, 0.25], ["S", "8g", 0.204, 0.9095, 0.25]], "relaxed_in": "r²SCAN+rVV10", "starting_structure": "a calculated one from the Alexandria database"}, "values": {"has_imaginary_modes": true, "most_imaginary_frequency_cm-1": -21, "most_imaginary_at": "q = (1, 0, 0) ≡ (0, 1, 0)", "highest_frequency_cm-1": 578, "optical_frequencies_at_gamma_cm-1": [70, 83, 93, 114, 119, 120, 177, 211, 215, 222, 269, 273, 297, 299, 302, 305, 331, 371, 401, 561, 569], "frequencies_at_zone_boundary_cm-1": {"q = (1, 0, 0) ≡ (0, 1, 0)": [-21, 31, 53, 75, 85, 86, 100, 112, 138, 164, 204, 217, 222, 267, 275, 298, 304, 304, 308, 327, 369, 408, 564, 570], "q = (0, 0, 1/2)": [78, 78, 155, 155, 166, 166, 200, 200, 208, 208, 249, 249, 278, 278, 295, 295, 299, 299, 320, 320, 370, 370, 551, 551], "q = (1, 0, 1/2) ≡ (0, 1, 1/2)": [78, 78, 158, 158, 167, 167, 196, 196, 204, 204, 252, 252, 279, 279, 295, 295, 298, 298, 319, 319, 370, 370, 551, 551], "q = (1/2, 1/2, 0)": [81, 89, 95, 108, 115, 127, 137, 148, 167, 175, 216, 216, 245, 248, 266, 268, 302, 305, 332, 336, 382, 384, 569, 578], "q = (1/2, 1/2, 1/2)": [147, 147, 177, 177, 181, 181, 192, 192, 215, 215, 260, 260, 269, 269, 292, 292, 308, 308, 332, 332, 366, 366, 560, 560]}, "dispersion_cm-1": {"(ζ, 0, 0)": {"ζ = 0": [0, 0, 0, 70, 83, 93, 114, 119, 120, 177, 215, 219, 222, 269, 273, 297, 299, 302, 305, 346, 371, 401, 561, 569], "ζ = 1/4*": [44, 45, 91, 99, 100, 122, 123, 128, 142, 171, 215, 220, 229, 267, 271, 276, 303, 305, 314, 344, 375, 395, 565, 573], "ζ = 1/2": [81, 90, 95, 109, 115, 127, 137, 150, 163, 177, 216, 216, 245, 248, 266, 268, 302, 305, 331, 336, 382, 385, 569, 578], "ζ = 3/4*": [56, 68, 87, 89, 113, 114, 115, 130, 152, 158, 217, 219, 222, 265, 273, 278, 300, 310, 319, 335, 373, 398, 566, 573], "ζ = 1": [-21, 31, 53, 75, 85, 86, 100, 112, 138, 164, 204, 217, 222, 267, 275, 298, 304, 304, 308, 327, 369, 408, 564, 570]}, "(0, ζ, 0)": {"ζ = 0": [0, 0, 0, 70, 83, 93, 114, 119, 120, 177, 211, 215, 222, 269, 273, 297, 299, 302, 305, 331, 371, 408, 565, 569], "ζ = 1/4*": [-8, 11, 19, 71, 82, 94, 108, 118, 125, 175, 210, 215, 222, 269, 274, 297, 300, 302, 305, 331, 370, 408, 565, 569], "ζ = 1/2": [-15, 21, 36, 75, 78, 97, 100, 116, 131, 171, 208, 216, 222, 268, 274, 298, 301, 305, 305, 329, 370, 408, 565, 569], "ζ = 3/4*": [-19, 28, 48, 76, 80, 93, 99, 113, 136, 166, 205, 217, 222, 267, 275, 298, 303, 304, 307, 327, 369, 408, 564, 570], "ζ = 1": [-21, 31, 53, 75, 85, 86, 100, 112, 138, 164, 204, 217, 222, 267, 275, 298, 304, 304, 308, 327, 369, 408, 564, 570]}, "(0, 0, ζ)": {"ζ = 0": [0, 0, 0, 70, 83, 93, 114, 119, 120, 177, 211, 215, 222, 269, 297, 299, 302, 305, 331, 358, 371, 401, 561, 569], "ζ = 1/8*": [36, 37, 70, 92, 95, 98, 134, 145, 150, 167, 220, 233, 242, 286, 291, 298, 301, 303, 326, 348, 375, 391, 559, 566], "ζ = 1/4*": [69, 76, 87, 104, 121, 146, 174, 176, 185, 197, 237, 256, 263, 276, 288, 299, 299, 312, 320, 324, 374, 379, 554, 561], "ζ = 3/8*": [71, 86, 133, 134, 148, 153, 197, 209, 212, 212, 242, 257, 262, 277, 292, 298, 299, 302, 316, 323, 369, 376, 551, 555], "ζ = 1/2": [78, 78, 155, 155, 166, 166, 200, 200, 208, 208, 249, 249, 278, 278, 295, 295, 299, 299, 320, 320, 370, 370, 551, 551]}}, "density_of_states": {"bin_width_cm-1": 40, "percent_of_modes": [0, 3, 9, 14, 10, 10, 12, 18, 7, 8, 0, 0, 0, 3, 5], "percent_imaginary": "<0.1"}, "mean_frequency_cm-1": null, "zero_point_energy_meV_per_atom": null, "vibrational_entropy_J_per_K_mol_atoms": null, "isochoric_heat_capacity_J_per_K_mol_atoms": null}, "measured": ["Measured on TiS3 (type B, P21/m): highest zone-centre phonon 559 cm⁻¹ (Ag diatomic stretching mode, Raman scattering).", "Measured on TiS3 (P21/m): highest zone-centre phonon 559 cm⁻¹ (Ag diatomic S-S stretch, Raman).", "Measured on TiS3 (P21/m): highest zone-centre phonon 562 cm⁻¹ (298 K, Ag mode, Raman)."], "ground_state": {"method": "r²SCAN+rVV10", "program": "our DFT code", "energy_above_hull_meV_per_atom": 5, "magnetic_order": "none"}, "notes_on_the_results": {"notes": ["There are imaginary modes at 2 of the 13 wavevectors that were calculated. The lowest calculated mode is 21i cm⁻¹ at the zone-boundary point q = (1, 0, 0) ≡ (0, 1, 0). It has 68% of its kinetic energy on S and 32% on Ti, and moves the atoms mostly along a. So the crystal would probably distort at 0 K, unless zero-point motion prevents it. Heat can make such a structure stable, which harmonic phonons can't show.", "The optical frequencies at Γ are without the shift of the longitudinal modes, which takes none above the highest.", "The sums over the modes don't count as values, since they need every mode to be real. With every imaginary mode taken as a real one of the same size, the sums over the zone give a mean frequency of 257 cm⁻¹, a zero-point energy of 47.7 meV per atom, and at 298 K an entropy of 24.6 and a heat capacity of 21.6 J/(K·mol of atoms). The lowest gap in the spectrum runs from 408 to 550 cm⁻¹.", "The remaining notes are on the crystal's structure and ground state.", "The crystal lies 5 meV per atom above another structure of this formula, a measured one (COD 1520546) in space group P2_1/m.", "In r²SCAN+rVV10, a gap as narrow as this crystal's is often half the real one, or less."]}, "run_times": {"this_property": ["Our DFT code, r²SCAN+rVV10 single point (8 atoms, 512 k-points): 26 s on 4 vCPUs (Intel Xeon).", "Our DFT code, r²SCAN+rVV10 single point, 74 runs: from 13 s (8 atoms, 512 k-points) to 3.7 min (64 atoms, 64 k-points) on 16 vCPUs, summing to 79 min.", "Our DFT code, r²SCAN DFPT permittivity and Born charges with their ground state (8 atoms, 288 k-points, further k-points of its own for the field's response): 39 s on 16 vCPUs (AMD EPYC).", "phonopy, phonon spectrum and thermal properties from given force constants (8 atoms): 3 s on 4 vCPUs (AMD EPYC).", "phonopy, phonon density of states from given force constants (8 atoms): 2 s on 4 vCPUs (AMD EPYC).", "phonopy, phonon dispersion from given force constants (8 atoms): 2 s on 4 vCPUs (AMD EPYC).", "Together these used 21 vCPU-hours."]}}